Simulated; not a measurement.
{"formula": "Bi2Se", "space_group": "P-3m1", "property": "one free layer's structure and bands, and the energy to peel it off the crystal", "method": {"name": "r²SCAN+rVV10", "program": "dft", "known_error": "In our tests its exfoliation energies lay within the wide scatter of measurements for three crystals and 35% under the one measurement for a fourth, and of gapless layers only graphene has been compared, whose work function it put 0.3 eV too low."}, "notes": ["The layer's values leave out spin–orbit coupling.", "The layer was relaxed with about 14 Å of vacuum between its images, keeping its symmetry, and wasn't tested for distortions or unstable vibrations. Its cell is converged to about 0.3% by its stress, with any steps made between relaxations in fixed cells.", "The space group and the ground state are the bulk crystal's, as are the sizes of the errors in the later notes, though their warnings about the method hold for the layer too."], "caution": "Some of these results are doubtful; see the notes after them.", "structure": {"free_layer": {"layer_group_in_its_standard_setting": "p-3m1", "cell": {"a": 4.157, "b": 4.157, "gamma": 120.0}, "columns": ["element", "x", "y", "height_Å"], "atoms": [["Bi", 0.6667, 0.3333, -10.933], ["Bi", 0.0, 0.0, -9.046], ["Bi", 0.6667, 0.3333, -5.035], ["Bi", 0.3333, 0.6667, -0.952], ["Bi", 0.6667, 0.3333, 0.952], ["Bi", 0.3333, 0.6667, 5.035], ["Bi", 0.0, 0.0, 9.046], ["Bi", 0.3333, 0.6667, 10.933], ["Se", 0.3333, 0.6667, -6.757], ["Se", 0.0, 0.0, -3.349], ["Se", 0.0, 0.0, 3.349], ["Se", 0.6667, 0.3333, 6.757]], "relaxed_in": "r²SCAN+rVV10"}, "bulk_crystal": {"cell": {"a": 4.219, "c": 24.126}, "sites": [["Bi", "2c", 0, 0, 0.1301], ["Bi", "2d", "1/3", "2/3", 0.054], ["Bi", "2d", "1/3", "2/3", 0.2937], ["Bi", "2d", "1/3", "2/3", 0.5378], ["Se", "2c", 0, 0, 0.3616], ["Se", "2d", "1/3", "2/3", 0.7774]], "relaxed_in": "r²SCAN+rVV10", "starting_structure": "a calculated one from the Materials Project"}}, "values": {"exfoliation_energy_meV_per_Å2": 35.6, "exfoliation_energy_meV_per_atom": 46, "layer_band_gap_eV": 0.0, "layer_states_at_fermi_level_per_eV_per_atom": 0.43, "layer_work_function_eV": 4.57, "layer_magnetic_order": "none", "layer_thickness_between_outermost_nuclei_Å": 21.87, "layer_strain_when_freed_percent": -1.5, "layer_spacing_in_the_crystal_Å": 24.13, "shortest_contact_between_layers_Å": 3.57}, "ground_state": {"method": "r²SCAN+rVV10", "program": "dft", "energy_above_hull_meV_per_atom": 58, "magnetic_order": "none"}, "notes_on_the_results": {"notes": ["The shortest contact between the crystal's layers is Bi–Bi, which may be partly a chemical bond, unlike those in the van der Waals crystals of our tests.", "The remaining notes are on the crystal's structure and ground state.", "Learned potentials relaxed some other structures of this formula and put them higher, and DFT didn't calculate them, so one may still be lower."]}, "run_times": {"this_property": ["r²SCAN+rVV10 single point, 3 runs (12 atoms): from 27 s (169 k-points, cell with vacuum) to 63 s (507 k-points) on 4 vCPUs (Intel Xeon), summing to 2.5 min.", "r²SCAN+rVV10 single point, 4 runs (12 atoms): from 8 s (169 k-points, cell with vacuum) to 57 s (507 k-points) on 16 vCPUs (AMD EPYC), summing to 2.1 min.", "r²SCAN+rVV10 relaxation in a fixed cell (12 atoms, 169 k-points, cell with vacuum, 5 steps): 3 s on one H100 GPU.", "r²SCAN+rVV10 relaxation in a fixed cell (12 atoms, 169 k-points, cell with vacuum, 5 steps): 51 s on 4 vCPUs (Intel Xeon Platinum 8488C).", "r²SCAN+rVV10 relaxation in a fixed cell (12 atoms, 169 k-points, cell with vacuum, 6 steps): 16 s on 16 vCPUs (AMD EPYC).", "r²SCAN+rVV10 single point with band energies (12 atoms, 169 k-points, bands at 64 k-points, cell with vacuum): 18 s on 16 vCPUs (AMD EPYC).", "Together these used 56 vCPU-minutes and 3 s of an H100."]}}